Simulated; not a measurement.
{"formula": "K3Lu(PO4)2", "space_group": "P2_1/m", "property": "band gap under pressure", "method": {"name": "r²SCAN, from cells of slightly less and more volume with the shape and atoms relaxed, at 0 K", "program": "dft", "known_error": "In our tests of r²SCAN on nine mostly stiff crystals without moments, the gap's dE/d ln V was on average 1.0 eV from the measured one and its dE/dP 7 meV per GPa, though a soft crystal's error per GPa can be many times that."}, "notes": ["The remaining notes are on the crystal's structure and ground state.", "The gap in r²SCAN is typically 20 to 30% too narrow, by our tests."], "caution": "Some of these results are doubtful; see the notes after them.", "values": {"gap_slope_with_pressure_meV_per_GPa": null, "gap_slope_with_log_volume_eV": null, "least_direct_gap_slope_with_log_volume_eV": null, "hydrostatic_bulk_modulus_GPa": 46.8}, "structure": {"cell": {"a": 7.679, "b": 5.605, "c": 9.391, "beta": 92.07}, "sites": [["K", "2e", 0.0012, 0.25, 0.2048], ["K", "2e", 0.2801, 0.25, 0.9223], ["K", "2e", 0.8128, 0.25, 0.5775], ["Lu", "2e", 0.5246, 0.25, 0.2657], ["P", "2e", 0.2825, 0.25, 0.571], ["P", "2e", 0.7275, 0.25, 0.9021], ["O", "2e", 0.1232, 0.25, 0.4705], ["O", "2e", 0.4482, 0.25, 0.4835], ["O", "2e", 0.6645, 0.25, 0.0571], ["O", "2e", 0.9257, 0.25, 0.8994], ["O", "4f", 0.2828, 0.0262, 0.6693], ["O", "4f", 0.3454, 0.5241, 0.1749]], "relaxed_in": "r²SCAN", "starting_structure": "a calculated one from the Materials Project"}, "ground_state": {"method": "r²SCAN", "program": "dft", "energy_above_hull_meV_per_atom": 0, "band_gap_eV": 5.82, "magnetic_order": "none"}, "notes_on_the_results": {"notes": ["With 2% less and more volume (steps of 0.02 in ln V), and the shape and atoms relaxed, the pressure changes by +0.95 and −0.93 GPa, which is a bulk modulus of 46.8 GPa. Each 1% of volume changes a by 0.59%, b by 0.14% and c by 0.27%, and the angles too.", "The r²SCAN gap changes by +107 meV when squeezed and by −121 meV when stretched. Those make no single slope. The squeezed side alone gives a dE/d ln V of −5.34 eV and the stretched side −6.03, and neither counts as a result.", "The least direct gap changes by +105 meV when squeezed and by −121 meV when stretched. Those make no single slope. The squeezed side alone gives a dE/d ln V of −5.27 eV and the stretched side −6.06, and neither counts as a result."]}, "run_times": {"this_property": ["r²SCAN relaxation in a fixed cell, 7 runs (28 atoms, 96 k-points): from 23 s (2 steps) to 42 s (6 steps) on 16 vCPUs (AMD EPYC), summing to 4.0 min.", "r²SCAN single point with band energies, 3 runs (28 atoms, 24 k-points, bands at 33 k-points): 12 to 15 s each on 16 vCPUs (AMD EPYC), summing to 40 s.", "Together these used 75 vCPU-minutes."]}}